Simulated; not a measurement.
{"formula": "Ca2Cu3Si", "space_group": "P6_3/mmc", "property": "orbital make-up of the electronic states", "method": {"name": "r²SCAN, with Löwdin's projections of the states", "program": "our DFT code", "known_error": "In our tests on 61 crystals, our DFT code and VASP agreed within 0.05 eV on a centre and 1 point on a share nine times in ten, but another choice of orbitals often changes a share by 10 to 60% of itself, and typically moves a centre by 0.1 eV, or by 0.3 for an early metal's d and 0.7 for a metal's p."}, "notes": ["Our DFT code projects the states on free atoms' orbitals, made orthogonal by Löwdin's method, and our own script averages over energy, so counts and shares are approximate.", "A shell's centre is the mean energy of the middle 80% of its filled states, over all its element's atoms, and its marks are the means around their 10% and 90% points. Its count includes its share of the bonds, so a formally empty shell has one too.", "Energies are from the Fermi level, and states are counted down to −12 eV, or −17 for Si 3p. A shell may have gaps between its marks, so its centre is a mean and needn't be a level. Weight in a distant band can pull a mark far out, and the centre too.", "Densities of states are of both spins, and are converged to about 5%, except beside narrow peaks and in dips. Those at the Fermi level are averaged over about 0.1 eV, so beside a steep edge they take in its tail.", "The rest of the states lies in shells that aren't named, such as most elements' outer s, or in no orbital, as between the atoms. Most metals' empty p shells aren't projected on, so their neighbours' counts and shares take in part of that weight.", "The empty d shell of Ca is projected on for the shares, and not for the counts.", "The d shell of Ca is wide enough to take in part of the neighbours' states, so its weight at the Fermi level can be too high."], "structure": {"cell": {"a": 5.329, "c": 8.29}, "sites": [["Ca", "4f", "1/3", "2/3", 0.0546], ["Cu", "6h", 0.8379, 0.6758, 0.25], ["Si", "2a", 0, 0, 0]], "relaxed_in": "r²SCAN", "starting_structure": "a calculated one from the Alexandria database"}, "values": {"filled_shells": {"Cu 3d": {"electrons_per_atom": 9.8, "centre_eV": -3.18, "lower_mark_eV": -4.0, "upper_mark_eV": -2.3}, "Si 3p": {"electrons_per_atom": 3.9, "centre_eV": -2.86, "lower_mark_eV": -5.6, "upper_mark_eV": -0.7}}, "states_at_the_fermi_level_per_eV_per_atom": 0.42, "mean_states_per_eV_per_atom_in_ranges_from_the_fermi_level": {"−1.5 to 0 eV": 0.46, "−0.3 to 0 eV": 0.41, "0 to 0.3 eV": 0.44, "0 to 1.5 eV": 0.35}, "shares_at_the_fermi_level_percent": {"Ca 3d": 42, "Si 3p": 14, "Cu 3d": 12, "the rest": 32}, "states_at_the_fermi_level_per_eV_per_atom_of_its_element": {"Ca 3d": 0.53, "Cu 3d": 0.097, "Si 3p": 0.36}}, "ground_state": {"method": "r²SCAN", "program": "our DFT code", "energy_above_hull_meV_per_atom": 41, "magnetic_order": "none"}, "notes_on_the_results": {"notes": ["Within 1.5 eV of the Fermi level the density of states, per eV and atom and averaged over about 0.1 eV, is highest (0.70) at −1.40 eV. Within 1.5 eV of the Fermi level it is lowest (0.14) at −0.55 eV."]}, "run_times": {"this_property": ["Our DFT code, r²SCAN single point with density of states, 2 runs (12 atoms, 320 k-points, 1,568-point k-mesh for the density of states): 12 to 15 s each on 16 vCPUs (AMD EPYC).", "Of these, the runs added for the analysis of the shells (methods run: r²SCAN) used 3.2 vCPU-minutes.", "Of these, the runs added for the analysis of the Fermi level (methods run: r²SCAN) used 4.0 vCPU-minutes.", "A calculation may also rest on runs that weren't added for it."]}}